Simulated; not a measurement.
{"formula": "RbClO2", "space_group": "Cmcm", "property": "electric field gradients and quadrupole couplings", "method": {"name": "r²SCAN", "program": "dft", "known_error": "In our tests on 74 crystals, 83 quadrupole couplings of various elements lay typically 10% from the measured ones, and within 25% four times in five, though small ones can be far off."}, "notes": ["The gradients are for atoms at rest. Vzz is the tensor's principal value of largest size. A coupling is the size of eQVzz/h, for the isotope's tabulated quadrupole moment Q (Stone, IAEA, INDC(NDS)-0833, 2021).", "The remaining notes are on the crystal's structure and ground state.", "The gap in r²SCAN is typically 20 to 30% too narrow, by our tests."], "caution": "Some of these results are doubtful; see the notes after them.", "structure": {"cell": {"a": 6.351, "b": 6.46, "c": 7.811}, "sites": [["Rb", "4a", 0, 0, 0], ["Cl", "4c", 0, 0.4664, 0.25], ["O", "8g", 0.2011, 0.3242, 0.25]], "relaxed_in": "r²SCAN", "starting_structure": "a calculated one from the Materials Project"}, "values": {"sites": {"Rb": {"Vzz_1e21_V_per_m2": 2.04, "asymmetry": 0.87, "isotope": "87Rb", "quadrupole_coupling_size_MHz": 6.6, "highest_NQR_line_MHz": 3.69}, "Cl": {"Vzz_1e21_V_per_m2": -49.5, "asymmetry": 0.49, "Vzz_axis": "along c", "isotope": "35Cl", "quadrupole_coupling_size_MHz": 97.8, "highest_NQR_line_MHz": 50.8}, "O": {"Vzz_1e21_V_per_m2": 24.6, "asymmetry": 0.39, "isotope": "17O", "quadrupole_coupling_size_MHz": 15.2, "highest_NQR_line_MHz": 4.44}}}, "ground_state": {"method": "r²SCAN", "program": "dft", "energy_above_hull_meV_per_atom": 357, "magnetic_order": "none"}, "notes_on_the_results": {"notes": ["By Löwdin's projections, Cl's p orbital along the axis of Vzz holds 1.98 electrons, and the two across it 1.10 each on average. These counts move charge from anions to cations, so they compare only between sites with like neighbours, and to about 0.03 electron. In our tests such counts followed large changes of a gradient, but not always those of about 10%.", "Where the asymmetry is near 1, Vzz's sign and axis say little."]}, "run_times": {"this_property": ["r²SCAN single point with electric field gradients (8 atoms, 240 k-points): 7 s on 4 vCPUs (Intel Xeon).", "r²SCAN single point (8 atoms, 240 k-points): 8 s on 4 vCPUs (AMD EPYC).", "Together these used 60 vCPU-seconds."]}}